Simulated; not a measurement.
{"formula": "SrGeO2S", "space_group": "Cmcm", "property": "band gap under pressure", "method": {"name": "r²SCAN, from cells of slightly less and more volume with the shape and atoms relaxed, at 0 K", "program": "dft", "known_error": "In our tests of r²SCAN on nine mostly stiff crystals without moments, the gap's dE/d ln V was on average 1.0 eV from the measured one and its dE/dP 7 meV per GPa, though a soft crystal's error per GPa can be many times that."}, "notes": ["The remaining notes are on the crystal's structure and ground state.", "The gap in r²SCAN is typically 20 to 30% too narrow, by our tests."], "values": {"gap_slope_with_pressure_meV_per_GPa": 62.1, "gap_slope_with_log_volume_eV": -3.39, "least_direct_gap_slope_with_log_volume_eV": -3.39, "hydrostatic_bulk_modulus_GPa": 54.6}, "structure": {"cell": {"a": 5.899, "b": 11.498, "c": 5.277}, "sites": [["Sr", "4c", 0, 0.1374, 0.25], ["Ge", "4c", 0, 0.5385, 0.25], ["O", "8e", 0.2892, 0, 0], ["S", "4c", 0, 0.7307, 0.25]], "relaxed_in": "r²SCAN", "starting_structure": "a calculated one from the Alexandria database"}, "ground_state": {"method": "r²SCAN", "program": "dft", "energy_above_hull_meV_per_atom": 82, "band_gap_eV": 3.43, "magnetic_order": "none"}, "notes_on_the_results": {"notes": ["With 2% less and more volume (steps of 0.02 in ln V), and the shape and atoms relaxed, the pressure changes by +1.14 and −1.04 GPa, which is a bulk modulus of 54.6 GPa. Each 1% of volume changes a by 0.22%, b by 0.71% and c by 0.07%.", "The r²SCAN gap changes by +67 meV when squeezed and by −69 meV when stretched, so dE/d ln V is −3.39 eV and dE/dP is 62.1 meV per GPa.", "The gap stays direct, so the least direct gap has nearly the same slope."]}, "run_times": {"this_property": ["r²SCAN relaxation in a fixed cell, 6 runs (10 atoms, 240 k-points): from 6 s (1 step) to 13 s (5 steps) on 16 vCPUs (AMD EPYC), summing to 65 s.", "r²SCAN single point with band energies, 3 runs (10 atoms, 48 k-points): from 10 s (bands at 36 k-points) to 11 s (bands at 48 k-points) on 4 vCPUs (AMD EPYC), summing to 32 s.", "Together these used 19 vCPU-minutes."]}}